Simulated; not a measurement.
{"property": "hyperfine couplings of a paramagnetic defect, as ESR and ENDOR would see them", "host": "polar orthorhombic HfO₂", "formula": "HfO2", "defect": "Al on a site of Hf next to Al on a site of Hf", "symbol": "Al_Hf–Al_Hf", "charge": -1, "spin_S": "1/2", "method": "Every coupling is calculated by DFT, and not measured, in the plane-wave PAW program VASP 6.6.1 (a patched build), with the tensors as in Szász, Hornos, Marsman and Gali (Phys. Rev. B 88, 075202). Each is under its method's name: the screened hybrid HSE06; DD-PBE0, an unscreened hybrid with a share of 1/ε∞ = 0.212 of exact exchange (with ε∞ from r²SCAN in our DFT code); the meta-GGA r²SCAN; or the GGA PBEsol. With less exact exchange a trapped carrier tends to spread further. The cell has 144 sites, on r²SCAN's lattice from our DFT code, with the Γ point alone, a cutoff of 400 eV and the PAW files Al_GW, Hf_sv and O. The starting structure and the spin came from an earlier search over sites, shapes and spins, in r²SCAN and HSE06 in our DFT code. HSE06 relaxed it at that spin, aiming at forces under 0.05 eV/Å. Each method was then made self-consistent at that one structure and spin, from HSE06's orbitals. The contact term includes VASP's perturbative term for the core's polarisation at O, which VASP finds with a GGA's potential in every method. It leaves out the frozen core's polarisation at Al and Hf. No quadrupole coupling is given for Hf, as the field gradient there depends too much on the PAW file or on spin–orbit coupling. The calculation is scalar-relativistic, with no spin–orbit coupling, and so has no g shift and no orbital term. It has no vibrations either. Nuclear spins, moments and abundances are from EasySpin's table, after Stone (IAEA INDC(NDS)-0658 and 0650).", "lab_check": "For nuclei other than transition-metal guests' own, the method passed its check against 73 measured couplings of 45 centres: HSE06's median error in a coupling's size was 7%, with 65 within 30%. DD-PBE0's was 7%, r²SCAN's 10% and PBEsol's 19%. HSE06's median error in 16 measured quadrupole couplings' sizes was 8%, and 58 of 71 centres had the point group of their source's model. Signs weren't checked, and many of the measured values were read from abstracts or from others' tables. Another 8 measured centres have no finished calculation.", "known_error": "In tests in HSE06 on a few centres, the largest coupling of the atom with the most spin changed by up to 7% in a cell twice as large (5 centres, in SiC, AlN, Si₃N₄ and HfO₂), by up to 3% with a higher cutoff and finer grids (9 centres), and by under 1% when relaxed further (10). In the first two of those tests, weaker couplings changed by up to 11% and 6%. All of those were at the Γ point. For five more centres in smaller cells of InGaZnO₄, In₂O₃ and ZnO, three of them at a mean-value point, the higher cutoff and finer grids changed none by over 4%. In narrower gaps the spin reaches further, and the errors are larger: for Se⁺ in Si, in PBEsol, 512 sites on a mesh changed the nearest Si's coupling by about 20%, and a weaker one by over a factor of two. Each PAW file was tested on a few small radicals or free ions, against all-electron X2C in PySCF in the same functional, with the coupling's operator by our own code. Each isotope below has VASP's error in a for the worst test with s-like spin, and for the worst with pure p or d spin, whose a comes from polarisation alone, where there was such a test. Those errors are percentages of the all-electron HSE06 value, and a positive one lies on the side away from zero. With p or d spin, much of r²SCAN's and PBEsol's difference from HSE06 in a is this error in the core's treatment, so b and the atoms' spins compare the functionals more fairly. The field gradients weren't tested in that way. Quadrupole couplings of B, Zn, Ga, Ge and In may be somewhat off. Searching 61 defects again, with three times the random moves, found a lower state at 7 of their 183 stable charges (4%).", "definitions": "Couplings are for H = S·A·I, with the state's whole spin S, and include the sign of the isotope's magnetic moment. The isotropic part a is the contact term. The axial part b is half of the dipolar principal value of largest size, so an axial tensor has a + 2b along its axis and a − b across it. At g = 2, 28.0 MHz splits a line by 1 mT. Vzz is the electric field gradient's principal value of largest size, and η is |Vxx − Vyy|/|Vzz|. In the methods other than HSE06, b and Vzz are from the principal values whose axes lie nearest to HSE06's. An atom's spin is the net spin, in electrons, of all the space that is nearer to it than to any other atom, so a vacancy's is shared among its neighbours. The parts by angular momentum are those within its PAW sphere, which misses much of a diffuse orbital and can take in some of a neighbour's. Places are in Å from the defect's middle. They and the axes are in the Cartesian frame of the primitive cell below. A small v is a vacancy.", "notes": ["In the search this charge was never the lowest, at any Fermi level in the gap, so it would be seen only out of equilibrium, as after light or irradiation.", "The quadrupole coupling of Al may be somewhat too small, through its PAW file.", "In the search for starts this host's cell held electrons even around isovalent Zr, so a weakly held electron may be partly the host's own."], "structure_in_HSE06": {"in_words": "One Al lies 0.35 Å from a 7-fold site of Hf, with 6 O at 1.86 to 2.03 Å. One Al lies on a 7-fold site of Hf, with 5 O at 1.87 to 2.18 Å. Those two atoms are 3.98 Å apart.", "atoms_as_element_x_y_z_spin": ["Al 1.45 -1.36 0.02 -0.01", "Al -1.45 1.36 -0.02 0.00", "O 0.68 -0.03 -1.01 0.73", "O -2.75 2.33 0.92 0.00", "O -2.17 -0.12 -0.91 0.03", "O -0.85 0.41 1.48 0.00", "O 1.78 -0.32 1.59 0.00", "O 2.51 -2.61 1.04 0.00", "O -0.53 2.39 -1.38 0.00", "O -0.02 -2.27 0.89 0.00", "O 2.90 -0.27 -0.90 0.23", "O 2.17 -2.59 -1.43 0.00", "O -0.17 2.74 1.06 0.00", "O -3.18 2.54 -1.62 0.00", "O -0.56 -2.47 -1.65 0.00"]}, "spin_on_all_atoms_by_element": {"HSE06": {"Al": -0.01, "Hf": -0.01, "O": 1.02}, "DD-PBE0": {"Al": -0.01, "Hf": -0.01, "O": 1.02}, "r²SCAN": {"Al": -0.01, "Hf": -0.01, "O": 1.02}, "PBEsol": {"Al": -0.01, "Hf": 0.0, "O": 1.01}}, "isotopes": {"²⁷Al": {"I": "5/2", "γ/2π_MHz/T": 11.103, "Q_barn": 0.1466, "natural_abundance_percent": 100.0, "tests_on_radicals": {"with s-like spin": {"all_electron_a_in_HSE06_MHz": 640, "VASP's_error_percent": {"HSE06": -1, "r²SCAN": -5, "PBEsol": 0}}, "with pure p spin": {"all_electron_a_in_HSE06_MHz": -118, "VASP's_error_percent": {"HSE06": 4, "r²SCAN": 11, "PBEsol": -4}}, "VASP's_error_in_b_in_HSE06_percent": 0}}, "¹⁷O": {"I": "5/2", "γ/2π_MHz/T": -5.774, "Q_barn": -0.0256, "natural_abundance_percent": 0.038, "tests_on_radicals": {"with s-like spin": {"all_electron_a_in_HSE06_MHz": -275, "VASP's_error_percent": {"HSE06": 3, "r²SCAN": 15, "PBEsol": 6}}, "with pure p spin": {"all_electron_a_in_HSE06_MHz": -58.8, "VASP's_error_percent": {"HSE06": 5, "r²SCAN": 69, "PBEsol": 19}}, "VASP's_error_in_b_in_HSE06_percent": 2}}, "¹⁷⁷Hf": {"I": "7/2", "γ/2π_MHz/T": 1.728, "Q_barn": 3.37, "natural_abundance_percent": 18.6, "tests_on_radicals": {"with pure d spin": "none", "with s-like spin": {"all_electron_a_in_HSE06_MHz": 511, "VASP's_error_percent": {"HSE06": 10, "r²SCAN": 10, "PBEsol": 12}}, "VASP's_error_in_b_in_HSE06_percent": -7}}}, "about_the_shells": "No symmetry was imposed on the runs. The approximate point group has those of the crystal's operations that keep the nearby atoms within 0.07 Å (0.2 Å in a flexible network, if its bonds match), and the main spins and their couplings within 15%, in HSE06 or on a mesh if one was run. Spins and tensors are averaged over it, since the supercell and its k-point often have less symmetry than the defect. Where they split like nuclei by more than that, the group found is too low. A shell is the nuclei of one element that lie about as far from the defect's middle and whose principal values match within about 5% of the largest, by symmetry or by chance. Its values are their mean, and its place, neighbours and axis are those of one of them. Only the defect's own atoms, those with the most spin and the most strongly coupled are given, and none that lies nearly as close to the defect's image in the next cell. The values are for one frozen structure, whose spin can be gathered on fewer atoms than ESR finds. A real centre that hops or tunnels between like distortions shows their average, and one on another of the host's sites may differ.", "approximate_point_group": "C1", "shells": [{"nucleus": "²⁷Al", "count": 1, "role": "the defect's own", "place_Å": "1.45 -1.36 0.02", "from_the_nearest_atom_with_the_most_spin_Å": 1.86, "neighbours": "6 O at 1.86 to 2.03 Å", "spin_on_each_atom": {"HSE06": -0.009, "DD-PBE0": -0.009, "r²SCAN": -0.009, "PBEsol": -0.007}, "spin_in_its_sphere_in_HSE06": {"s": -0.004, "p": -0.005, "d": -0.001}, "isotropic_a_MHz": {"HSE06": -31.1, "DD-PBE0": -30.2, "r²SCAN": -28.4, "PBEsol": -25.4}, "axial_b_MHz": {"HSE06": 1.31, "DD-PBE0": 1.29, "r²SCAN": 1.12, "PBEsol": 1.15}, "principal_values_in_HSE06_MHz": [-32.5, -32.4, -28.5], "axis_of_b_in_HSE06": "-0.40 0.77 -0.50", "quadrupole_coupling_eQVzz/h_MHz": {"HSE06": -6.32, "DD-PBE0": -6.36, "r²SCAN": -6.26, "PBEsol": -6.68}, "η_in_HSE06": 0.4}, {"nucleus": "²⁷Al", "count": 1, "role": "the defect's own", "place_Å": "-1.45 1.36 -0.02", "from_the_nearest_atom_with_the_most_spin_Å": 2.73, "neighbours": "5 O at 1.87 to 2.18 Å", "spin_on_each_atom": {"HSE06": -0.001, "DD-PBE0": -0.001, "r²SCAN": -0.002, "PBEsol": -0.001}, "spin_in_its_sphere_in_HSE06": {"s": -0.001, "p": -0.001}, "isotropic_a_MHz": {"HSE06": -4.7, "DD-PBE0": -4.6, "r²SCAN": -4.74, "PBEsol": -4.17}, "axial_b_MHz": {"HSE06": 0.59, "DD-PBE0": 0.57, "r²SCAN": 0.53, "PBEsol": 0.5}, "principal_values_in_HSE06_MHz": [-5.35, -5.23, -3.52], "axis_of_b_in_HSE06": "0.78 -0.51 -0.36", "quadrupole_coupling_eQVzz/h_MHz": {"HSE06": 6.52, "DD-PBE0": 6.49, "r²SCAN": 6.22, "PBEsol": 6.31}, "η_in_HSE06": 0.25}, {"nucleus": "¹⁷O", "count": 1, "role": "the one with the most spin in HSE06", "place_Å": "0.68 -0.03 -1.01", "neighbours": "1 Al at 1.86 Å and 1 Hf at 2.20 Å", "spin_on_each_atom": {"HSE06": 0.729, "DD-PBE0": 0.713, "r²SCAN": 0.681, "PBEsol": 0.599}, "spin_in_its_sphere_in_HSE06": {"s": 0.011, "p": 0.605}, "isotropic_a_MHz": {"HSE06": -48.3, "DD-PBE0": -44.5, "r²SCAN": -89.3, "PBEsol": -28.5}, "core's_part_of_a_in_HSE06_MHz": 97.2, "axial_b_MHz": {"HSE06": -113, "DD-PBE0": -111, "r²SCAN": -107, "PBEsol": -91.9}, "principal_values_in_HSE06_MHz": [-275, 65.4, 64.8], "axis_of_b_in_HSE06": "0.99 0.11 -0.03", "quadrupole_coupling_eQVzz/h_MHz": {"HSE06": -12.0, "DD-PBE0": -11.7, "r²SCAN": -11.0, "PBEsol": -9.14}, "η_in_HSE06": 0.5}, {"nucleus": "¹⁷O", "count": 1, "place_Å": "2.90 -0.27 -0.90", "from_the_nearest_atom_with_the_most_spin_Å": 2.23, "neighbours": "1 Al at 2.03 Å, 2 Hf at 2.05 to 2.16 Å and 1 O at 2.23 Å", "spin_on_each_atom": {"HSE06": 0.233, "DD-PBE0": 0.241, "r²SCAN": 0.252, "PBEsol": 0.277}, "spin_in_its_sphere_in_HSE06": {"s": 0.009, "p": 0.202}, "isotropic_a_MHz": {"HSE06": -62.4, "DD-PBE0": -60.0, "r²SCAN": -71.3, "PBEsol": -47.1}, "core's_part_of_a_in_HSE06_MHz": 33.1, "axial_b_MHz": {"HSE06": -39.1, "DD-PBE0": -40.2, "r²SCAN": -41.7, "PBEsol": -43.6}, "principal_values_in_HSE06_MHz": [-141, -23.7, -22.8], "axis_of_b_in_HSE06": "0.96 -0.24 0.13", "quadrupole_coupling_eQVzz/h_MHz": {"HSE06": -2.62, "DD-PBE0": -2.77, "r²SCAN": -2.91, "PBEsol": -3.36}, "η_in_HSE06": 0.49}, {"nucleus": "¹⁷O", "count": 1, "place_Å": "-2.17 -0.12 -0.91", "from_the_nearest_atom_with_the_most_spin_Å": 2.85, "neighbours": "1 Al at 1.87 Å and 2 Hf at 2.15 to 2.26 Å", "spin_on_each_atom": {"HSE06": 0.03, "DD-PBE0": 0.032, "r²SCAN": 0.04, "PBEsol": 0.052}, "spin_in_its_sphere_in_HSE06": {"s": 0.001, "p": 0.027}, "isotropic_a_MHz": {"HSE06": -6.2, "DD-PBE0": -5.91, "r²SCAN": -8.43, "PBEsol": -4.92}, "core's_part_of_a_in_HSE06_MHz": 4.44, "axial_b_MHz": {"HSE06": -5.47, "DD-PBE0": -5.7, "r²SCAN": -6.97, "PBEsol": -8.38}, "principal_values_in_HSE06_MHz": [-17.1, -0.78, -0.68], "axis_of_b_in_HSE06": "1.00 -0.08 0.01", "quadrupole_coupling_eQVzz/h_MHz": {"HSE06": 2.74, "DD-PBE0": 2.68, "r²SCAN": 2.46, "PBEsol": 2.29}, "η_in_HSE06": 0.83}, {"nucleus": "¹⁷⁷Hf", "count": 1, "place_Å": "0.86 1.34 -2.73", "from_the_nearest_atom_with_the_most_spin_Å": 2.2, "neighbours": "7 O at 2.03 to 2.30 Å", "spin_on_each_atom": {"HSE06": -0.007, "DD-PBE0": -0.006, "r²SCAN": -0.007, "PBEsol": -0.005}, "spin_in_its_sphere_in_HSE06": {"d": -0.007}, "isotropic_a_MHz": {"HSE06": -11.5, "DD-PBE0": -10.9, "r²SCAN": -11.4, "PBEsol": -8.82}, "axial_b_MHz": {"HSE06": -0.38, "DD-PBE0": -0.36, "r²SCAN": -0.36, "PBEsol": -0.24}, "principal_values_in_HSE06_MHz": [-12.2, -11.3, -10.8], "axis_of_b_in_HSE06": "0.66 0.57 -0.50"}, {"nucleus": "¹⁷⁷Hf", "count": 1, "place_Å": "3.84 1.40 -0.20", "from_the_nearest_atom_with_the_most_spin_Å": 3.56, "neighbours": "7 O at 2.05 to 2.31 Å", "spin_on_each_atom": {"HSE06": 0.0, "DD-PBE0": 0.001, "r²SCAN": 0.001, "PBEsol": 0.002}, "isotropic_a_MHz": {"HSE06": -7.47, "DD-PBE0": -7.54, "r²SCAN": -9.18, "PBEsol": -9.0}, "axial_b_MHz": {"HSE06": 0.43, "DD-PBE0": 0.45, "r²SCAN": 0.42, "PBEsol": 0.46}, "principal_values_in_HSE06_MHz": [-7.95, -7.87, -6.61], "axis_of_b_in_HSE06": "-0.34 0.93 0.11"}, {"nucleus": "¹⁷⁷Hf", "count": 1, "place_Å": "3.43 -1.30 -2.72", "from_the_nearest_atom_with_the_most_spin_Å": 3.48, "neighbours": "7 O at 2.05 to 2.33 Å", "spin_on_each_atom": {"HSE06": -0.001, "DD-PBE0": -0.001, "r²SCAN": -0.001, "PBEsol": 0.0}, "spin_in_its_sphere_in_HSE06": {"d": -0.001}, "isotropic_a_MHz": {"HSE06": -5.19, "DD-PBE0": -5.17, "r²SCAN": -6.03, "PBEsol": -5.65}, "axial_b_MHz": {"HSE06": 0.26, "DD-PBE0": 0.27, "r²SCAN": 0.26, "PBEsol": 0.3}, "principal_values_in_HSE06_MHz": [-5.51, -5.38, -4.68], "axis_of_b_in_HSE06": "0.57 0.26 0.78"}], "agreement_between_methods": {"about": "Each is against HSE06. The overlap is 1 − Σ|s − s′|/Σ(|s| + |s′|) over all atoms, and is 1 where their spins are the same. The counts and the mean are over the shells above that have a principal value of 5 MHz or more in HSE06, and the mean is of the changes' sizes, in the principal value whose axis lies nearest to that of HSE06's largest. DD-PBE0 has nearly HSE06's share of exact exchange in this host, so their agreement is little test.", "DD-PBE0": {"overlap_of_the_atoms'_spins": 0.99, "shells_with_the_same_sign_of_a": "8 of 8", "same_strongest_shell": true, "mean_change_in_the_largest_principal_value_percent": 2}, "r²SCAN": {"overlap_of_the_atoms'_spins": 0.95, "shells_with_the_same_sign_of_a": "8 of 8", "same_strongest_shell": true, "mean_change_in_the_largest_principal_value_percent": 12}, "PBEsol": {"overlap_of_the_atoms'_spins": 0.88, "shells_with_the_same_sign_of_a": "8 of 8", "same_strongest_shell": true, "mean_change_in_the_largest_principal_value_percent": 17}}, "host_crystal": {"space_group": "Pca2_1", "primitive_cell_Å": ["0.0000 5.0301 0.0000", "0.0000 0.0000 5.0588", "5.2461 0.0000 0.0000"], "supercell_matrix": [[-2, 1, -1], [1, -2, -1], [-1, -2, 1]], "nearest_image_Å": 12.4}, "run_times": ["a rough start in PBEsol or PBEsol+U, an HSE06 relaxation, and the couplings in HSE06 and then in the three other methods, in VASP (144 atoms): 4,404 s on 16 vCPUs (Intel Xeon)."]}